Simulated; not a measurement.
{"material": "amorphous La₆₉Si₁₄Ta₁₂Al₅ oxide", "family": "amorphous high-κ oxides", "design": {"base": "La", "second": "Al", "second_percent": 5, "third": "Si", "third_percent": 14, "fourth": "Ta", "fourth_percent": 12, "nitrogen": 0}, "nominal_atomic_percent": {"Al": 1.86, "La": 25.65, "O": 62.83, "Si": 5.2, "Ta": 4.46}, "method": "One cell of this glass, which learned potentials quenched from the melt and DFT then relaxed. One cell's values scatter about the glass's. Springs kept the hot anions from pairing. So fast a quench leaves more disorder than a real glass has, and the composition may really crystallise or unmix. VASP then calculated the cells in r²SCAN+rVV10 at one k-point, without spin. A cell counts as relaxed if no force is over 0.15 eV/Å. A learned potential proposes how the ions follow a strain or a field, and directions in which it slides are pinned. That can leave one cell's modulus a fifth too high. The moduli are Voigt's averages, an upper bound. Neighbours are counted within 1.32 times the cation's usual distance to its three nearest anions, and their means are over the cations. The mean bond length averages each kind of bond's median. The formation energy is from the elements' crystals and molecules, whose runs had their own cutoff and k-meshes, with no correction. The electrons' responses are plain r²SCAN's. The spectrum is of independent electrons on a finer mesh, with the empty bands raised by HSE06's shift. Tauc's line is fitted where α is 30,000 to 200,000 per cm, and no gap is given where it ends well below the cells' lowest transitions. The index is at 633 nm, from ε∞ in a finite field, with that spectrum's dispersion.", "check_against_measurements": {"summary": "Against measurements on dense films and bulk glasses of oxides and oxynitrides, this method's mean error, and its root-mean-square error in a change, were: density 1% low and 5% (45 cases); Young's modulus 18% low and 21% (29 cases); index 1% high and 3% (34 cases); dielectric constant κ 3% low and 37% (76 cases); Tauc gap 13% low and 23% (31 cases, and 1 with no value). Over amorphous materials of all sorts, they were 1% high and 2% for 50 bond lengths, and 1% high and 13% for 53 coordination numbers. No formation energy or thermal conductivity was compared.", "properties": {"density": {"bar": "met", "least_change_taken_as_resolved": "12%"}, "Young's modulus": {"bar": "missed, with an error in a change of 21% (23% among films), against a bar of 11% and 64% for predicting no change", "least_change_taken_as_resolved": "26%"}, "refractive index": {"bar": "missed, with an error in a change of 4.1% among films, against a bar of 3.5% and 19% for predicting no change", "least_change_taken_as_resolved": "7%"}, "dielectric constant κ": {"bar": "missed, with an error in a change of 37% (45% among films), against a bar of 15% and 90% for predicting no change", "least_change_taken_as_resolved": "57%"}, "Tauc gap": {"bar": "missed, with an error in a change of 23%, against a bar of 9% and 39% for predicting no change", "least_change_taken_as_resolved": "26%"}, "mean bond length": {"bar": "missed, with an error in a change of 2.7% among films, against a bar of 2% and 22% for predicting no change", "least_change_taken_as_resolved": "4%"}, "mean coordination number": {"bar": "missed, with an error in a change of 13% (15% among films), against a bar of 10% and 69% for predicting no change", "least_change_taken_as_resolved": "17%"}}}, "known_limit": "In the comparison with measurements, five of nine films with much La or Zr had a calculated κ of 1.6 to 1.8 times the measured one, though two of LaLuO₃ had a third too little. So a rise in κ that comes from adding either may not be real.", "atoms_in_the_cell": {"Al": 2, "La": 25, "O": 63, "Si": 5, "Ta": 5}, "density_g_per_cm3": 6.186, "youngs_modulus_gpa": 82.98, "mean_coordination": 6.486, "mean_bond_length_angstrom": 2.358, "formation_energy_ev_per_atom": -3.563, "bulk_modulus_gpa": 85.122, "shear_modulus_gpa": 31.02, "failures": [], "structure_from_the_learned_potential": {"cubic_cell_side_angstrom": 11.476, "positions_angstrom": {"Al": [[9.424, 9.924, 5.168], [2.2, 1.932, 6.654]], "La": [[11.221, 2.308, 9.148], [7.179, 3.378, 3.863], [3.91, 1.782, 0.057], [1.227, 10.324, 5.247], [5.001, 11.361, 4.882], [7.574, 3.147, 11.016], [7.455, 6.535, 1.037], [8.201, 0.586, 6.958], [5.274, 9.04, 11.194], [10.731, 6.163, 10.175], [11.129, 10.228, 8.523], [5.013, 3.473, 7.203], [10.872, 1.247, 1.221], [10.736, 2.348, 4.945], [3.272, 7.779, 7.059], [8.672, 4.357, 7.534], [2.396, 3.337, 3.402], [3.327, 8.149, 3.076], [1.884, 9.16, 11.15], [3.459, 11.059, 8.198], [11.273, 6.915, 5.521], [6.93, 7.208, 5.33], [8.424, 10.652, 10.97], [3.825, 5.502, 0.212], [10.527, 8.498, 1.988]], "O": [[3.881, 9.972, 6.313], [9.316, 3.883, 9.728], [5.818, 6.552, 10.658], [8.423, 4.236, 1.752], [6.797, 10.356, 1.942], [2.116, 2.819, 10.148], [9.527, 10.712, 1.783], [6.544, 7.805, 7.837], [7.636, 1.313, 9.26], [4.923, 1.806, 9.229], [9.175, 1.77, 3.259], [6.63, 4.277, 9.051], [6.523, 5.362, 6.803], [7.732, 8.523, 11.476], [6.004, 11.436, 7.714], [6.434, 1.257, 3.267], [3.663, 10.501, 0.917], [8.119, 1.208, 0.847], [9.868, 6.214, 1.02], [10.482, 0.335, 10.283], [1.492, 0.368, 0.443], [11.445, 4.575, 8.245], [7.989, 8.084, 2.995], [5.629, 7.986, 1.885], [1.353, 0.87, 7.774], [4.554, 3.953, 4.652], [3.134, 10.49, 3.758], [3.258, 7.644, 0.635], [11.407, 3.496, 2.728], [10.38, 10.987, 6.254], [3.86, 1.417, 6.448], [11.358, 3.288, 11.434], [1.47, 5.368, 10.901], [8.244, 10.996, 4.428], [1.387, 9.365, 2.021], [3.624, 5.545, 2.776], [10.547, 7.9, 8.183], [5.315, 3.56, 0.37], [9.303, 4.517, 4.261], [7.109, 2.561, 6.157], [1.525, 9.508, 7.547], [8.988, 6.597, 6.507], [9.841, 2.28, 7.127], [8.347, 6.527, 9.164], [0.659, 0.39, 3.043], [5.817, 9.18, 4.144], [2.405, 3.593, 1.063], [1.856, 8.128, 4.978], [11.211, 8.405, 11.035], [3.319, 1.417, 2.453], [6.258, 5.571, 3.461], [0.398, 4.462, 5.64], [10.685, 9.035, 4.389], [4.355, 5.844, 8.406], [3.654, 9.086, 9.448], [11.072, 6.383, 3.246], [1.584, 6.233, 7.091], [8.751, 9.811, 8.701], [5.922, 11.211, 10.424], [1.49, 1.861, 5.079], [2.335, 3.606, 7.218], [8.343, 9.027, 6.214], [4.456, 6.692, 4.992]], "Si": [[1.41, 3.775, 11.25], [4.712, 5.438, 3.991], [6.624, 8.962, 2.751], [1.119, 4.694, 7.099], [6.126, 0.717, 9.149]], "Ta": [[2.277, 11.28, 2.14], [6.146, 6.127, 8.775], [10.117, 4.867, 2.571], [8.008, 0.36, 2.642], [8.665, 8.016, 7.934]]}}, "structure_relaxed_by_dft": {"cubic_cell_side_angstrom": 11.441, "positions_angstrom": {"Al": [[9.416, 9.901, 5.14], [2.204, 1.914, 6.648]], "La": [[11.21, 2.308, 9.117], [7.143, 3.369, 3.847], [3.877, 1.756, 0.072], [1.246, 10.311, 5.265], [4.983, 11.357, 4.857], [7.541, 3.146, 10.975], [7.437, 6.506, 1.041], [8.183, 0.563, 6.932], [5.257, 9.02, 11.188], [10.663, 6.104, 10.123], [11.106, 10.161, 8.553], [4.996, 3.465, 7.199], [10.826, 1.285, 1.208], [10.708, 2.307, 4.927], [3.276, 7.748, 7.065], [8.638, 4.329, 7.484], [2.387, 3.304, 3.407], [3.308, 8.119, 3.089], [1.879, 9.1, 11.103], [3.472, 11.021, 8.192], [11.239, 6.892, 5.488], [6.922, 7.18, 5.297], [8.415, 10.627, 10.938], [3.834, 5.487, 0.234], [10.474, 8.472, 1.958]], "O": [[3.835, 9.965, 6.289], [9.295, 3.914, 9.7], [5.805, 6.528, 10.631], [8.384, 4.217, 1.742], [6.774, 10.316, 1.926], [2.12, 2.83, 10.113], [9.501, 10.687, 1.775], [6.509, 7.785, 7.782], [7.623, 1.319, 9.23], [4.893, 1.78, 9.215], [9.135, 1.781, 3.246], [6.597, 4.242, 9.006], [6.509, 5.342, 6.771], [7.745, 8.49, 0.02], [5.998, 11.394, 7.683], [6.395, 1.252, 3.247], [3.65, 10.503, 0.871], [8.092, 1.215, 0.839], [9.836, 6.188, 0.992], [10.442, 0.365, 10.252], [1.489, 0.404, 0.423], [11.398, 4.562, 8.193], [7.978, 8.057, 3.004], [5.611, 7.945, 1.897], [1.367, 0.848, 7.77], [4.522, 3.932, 4.663], [3.123, 10.459, 3.733], [3.251, 7.633, 0.66], [11.373, 3.467, 2.707], [10.375, 10.95, 6.237], [3.862, 1.408, 6.43], [11.316, 3.332, 11.388], [1.477, 5.39, 10.851], [8.232, 10.981, 4.419], [1.369, 9.354, 2.006], [3.586, 5.536, 2.794], [10.509, 7.854, 8.157], [5.3, 3.553, 0.39], [9.27, 4.511, 4.26], [7.083, 2.535, 6.12], [1.53, 9.448, 7.587], [8.968, 6.571, 6.471], [9.831, 2.257, 7.106], [8.287, 6.498, 9.127], [0.642, 0.425, 3.024], [5.806, 9.162, 4.153], [2.392, 3.596, 1.07], [1.846, 8.106, 4.969], [11.143, 8.454, 10.959], [3.315, 1.405, 2.466], [6.229, 5.552, 3.453], [0.425, 4.422, 5.587], [10.665, 9.005, 4.359], [4.332, 5.815, 8.379], [3.663, 9.043, 9.42], [11.049, 6.361, 3.219], [1.581, 6.214, 7.054], [8.712, 9.792, 8.668], [5.921, 11.158, 10.397], [1.488, 1.797, 5.084], [2.331, 3.582, 7.212], [8.334, 9.01, 6.185], [4.448, 6.681, 5.011]], "Si": [[1.413, 3.796, 11.212], [4.684, 5.422, 4.003], [6.606, 8.932, 2.754], [1.123, 4.674, 7.058], [6.117, 0.709, 9.125]], "Ta": [[2.241, 11.237, 2.125], [6.136, 6.108, 8.742], [10.084, 4.841, 2.565], [7.979, 0.362, 2.626], [8.627, 8.001, 7.898]]}}, "run_times": ["melt and quench on the learned potential PET-MAD-S 1.6 (with VASP's single points, to correct its pressure), 6 runs (99 to 102 atoms): 5,721 to 7,659 s each on 4 vCPUs (AMD EPYC, Intel Xeon).", "r²SCAN+rVV10 relaxation in VASP, 6 runs (99 to 102 atoms): 483 to 3,876 s each on 16 vCPUs (AMD EPYC, Intel Xeon).", "r²SCAN response to a field in VASP, 4 runs (99 to 102 atoms): 1,769 to 2,802 s each on 16 vCPUs (AMD EPYC, Intel Xeon).", "r²SCAN+rVV10 force constants in VASP, 4 runs (99 to 102 atoms): 692 to 1,668 s each on 16 vCPUs (AMD EPYC, Intel Xeon).", "r²SCAN+rVV10 elastic constants in VASP, 6 runs (99 to 102 atoms): 1,438 to 3,128 s each on 16 vCPUs (AMD EPYC, Intel Xeon).", "HSE06 levels in VASP, 4 runs (99 to 102 atoms): 306 to 657 s each on 16 vCPUs (AMD EPYC, Intel Xeon).", "r²SCAN optical spectrum in VASP, 4 runs (99 to 102 atoms): 1,082 to 1,422 s each on 16 vCPUs (AMD EPYC, Intel Xeon)."]}